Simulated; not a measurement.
{"formula": "CuZnP2O7", "space_group": "P-1", "property": "band gap", "method": {"name": "HSE06, without phonons or spin–orbit coupling", "program": "dft", "known_error": "In our tests on nine magnetic oxides of copper, HSE06's gap was always wider than the measured one, by 1.4 eV on average."}, "notes": ["Whether the gap is direct is judged in the zone of the magnetic cell, which is twice as large as the crystal's primitive cell and folds its bands.", "Excitations within a partly filled d shell can absorb light far below this gap.", "The remaining notes are on the crystal's structure and ground state.", "r²SCAN can choose the wrong magnetic order, or give one to a crystal that really has none."], "values": {"band_gap_eV": 4.17, "gap_type": "indirect", "least_direct_gap_eV": 4.2, "sizes_of_the_largest_moments_within_atomic_spheres_μB": {"Cu": 0.79}}, "structure": {"cell": {"a": 5.368, "b": 6.313, "c": 7.467, "alpha": 81.36, "beta": 88.49, "gamma": 71.92}, "sites": [["Cu", "2i", 0.2232, 0.3408, 0.3218], ["Zn", "2i", 0.1741, 0.8423, 0.8543], ["P", "2i", 0.2729, 0.3028, 0.8804], ["P", "2i", 0.32, 0.8104, 0.4092], ["O", "2i", 0.1028, 0.5485, 0.8218], ["O", "2i", 0.1039, 0.1495, 0.9264], ["O", "2i", 0.1453, 0.0483, 0.3329], ["O", "2i", 0.1962, 0.6313, 0.3913], ["O", "2i", 0.4151, 0.2274, 0.7004], ["O", "2i", 0.4139, 0.8031, 0.6033], ["O", "2i", 0.4663, 0.2847, 0.0282]], "relaxed_in": "r²SCAN", "starting_structure": "a calculated one from the Alexandria database"}, "ground_state": {"method": "r²SCAN", "program": "dft", "energy_above_hull_meV_per_atom": 0, "band_gap_eV": 1.72, "magnetic_order": "antiferromagnetic"}, "run_times": {"this_property": ["HSE06 single point with band energies (44 atoms, 18 k-points, bands at 6 k-points, spin-polarised): 64 s on 32 vCPUs (AMD EPYC)."]}}